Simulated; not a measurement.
{"material": "amorphous In₆₇Ga₃₃ oxide", "family": "amorphous oxide semiconductors", "design": {"base": "In", "second": "Ga", "second_percent": 33, "third": null, "third_percent": 0, "fourth": null, "fourth_percent": 0}, "nominal_atomic_percent": {"Ga": 13.2, "In": 26.8, "O": 60.0}, "method": "One cell of this glass, which learned potentials quenched from the melt and DFT then relaxed. One cell's values scatter about the glass's. Springs kept the hot anions from pairing. So fast a quench leaves more disorder than a real glass has, and the composition may really crystallise or unmix. VASP then calculated the cells in r²SCAN+rVV10 at one k-point, without spin. A cell counts as relaxed if no force is over 0.15 eV/Å. A learned potential proposes how the ions follow a strain or a field, and directions in which it slides are pinned. That can leave one cell's modulus a fifth too high. The moduli are Voigt's averages, an upper bound. Neighbours are counted within 1.32 times the cation's usual distance to its three nearest anions, and their means are over the cations. The mean bond length averages each kind of bond's median. The formation energy is from the elements' crystals and molecules, whose runs had their own cutoff and k-meshes, with no correction. The electrons' responses are plain r²SCAN's. ε∞ is from our DFT code, by perturbation theory on a 3×3×3 mesh, with the cells as VASP had relaxed them. The ions' part of κ is VASP's, with Born charges from a finite field at one k-point. The spectrum is VASP's, of independent electrons on a 3×3×3 mesh, with the empty bands raised by HSE06's shift. Tauc's line is fitted where α is 30,000 to 200,000 per cm, and no gap is given where it ends well below the cells' lowest transitions. The index is at 633 nm, from our DFT code's ε∞, with that spectrum's dispersion.", "check_against_measurements": {"summary": "Against measurements on dense films and bulk glasses of oxides and oxynitrides, this method's mean error, and its root-mean-square error in a change, were: density 1% low and 5% (45 cases); Young's modulus 18% low and 21% (29 cases); index 1% high and 3% (34 cases); dielectric constant κ 3% low and 37% (76 cases); Tauc gap 13% low and 23% (31 cases, and 1 with no value). Over amorphous materials of all sorts, they were 1% high and 2% for 50 bond lengths, and 1% high and 13% for 53 coordination numbers. No formation energy or thermal conductivity was compared. Those cases had ε∞ from VASP's finite field at one k-point, so the index and κ with our DFT code's ε∞ haven't been compared with measurements.", "properties": {"density": {"bar": "met", "least_change_taken_as_resolved": "12%"}, "Young's modulus": {"bar": "missed, with an error in a change of 21% (23% among films), against a bar of 11% and 64% for predicting no change", "least_change_taken_as_resolved": "26%"}, "refractive index": {"bar": "missed, with an error in a change of 4.1% among films, against a bar of 3.5% and 19% for predicting no change", "least_change_taken_as_resolved": "7%"}, "dielectric constant κ": {"bar": "missed, with an error in a change of 37% (45% among films), against a bar of 15% and 90% for predicting no change", "least_change_taken_as_resolved": "57%"}, "mean bond length": {"bar": "missed, with an error in a change of 2.7% among films, against a bar of 2% and 22% for predicting no change", "least_change_taken_as_resolved": "4%"}, "mean coordination number": {"bar": "missed, with an error in a change of 13% (15% among films), against a bar of 10% and 69% for predicting no change", "least_change_taken_as_resolved": "17%"}}}, "atoms_in_the_cell": {"Ga": 13, "In": 27, "O": 60}, "density_g_per_cm3": 6.323, "youngs_modulus_gpa": 106.737, "mean_coordination": 5.175, "mean_bond_length_angstrom": 2.073, "formation_energy_ev_per_atom": -1.829, "static_dielectric_constant": 14.316, "refractive_index": 2.11, "bulk_modulus_gpa": 97.194, "shear_modulus_gpa": 40.524, "electronic_dielectric_constant": 4.208, "hse06_gap_between_levels_at_gamma_ev": 2.147, "failures": [], "structure_from_the_learned_potential": {"cubic_cell_side_angstrom": 10.95, "positions_angstrom": {"Ga": [[1.373, 2.557, 10.459], [0.6, 2.556, 7.018], [0.124, 0.102, 8.799], [0.305, 4.162, 4.859], [0.495, 5.268, 7.996], [2.229, 6.173, 5.719], [8.795, 0.746, 1.325], [7.417, 8.865, 0.466], [1.777, 9.003, 4.261], [10.254, 7.711, 5.142], [0.42, 2.492, 2.225], [4.766, 6.835, 0.09], [3.161, 1.489, 2.156]], "In": [[10.817, 0.407, 4.448], [5.728, 5.015, 4.999], [9.309, 3.37, 9.824], [2.605, 10.192, 7.094], [8.403, 5.899, 6.562], [8.184, 9.608, 6.412], [6.705, 3.67, 8.184], [5.303, 9.247, 8.653], [6.13, 2.9, 2.837], [7.681, 0.526, 9.068], [10.209, 8.304, 9.029], [10.284, 5.207, 1.508], [3.79, 9.189, 2.172], [6.238, 10.887, 3.7], [2.208, 9.989, 10.473], [7.574, 6.129, 10.165], [4.354, 3.933, 10.791], [3.267, 2.123, 4.978], [4.15, 1.792, 8.318], [7.562, 6.542, 2.884], [10.54, 8.776, 1.891], [1.745, 6.824, 10.635], [5.52, 0.595, 0.486], [5.195, 7.992, 5.4], [2.86, 4.88, 2.587], [4.362, 5.932, 7.937], [8.272, 2.21, 5.789]], "O": [[4.045, 8.631, 7.08], [10.202, 1.049, 2.464], [8.65, 4.717, 0.344], [1.64, 5.339, 4.19], [8.402, 8.008, 10.005], [3.438, 8.195, 0.314], [2.188, 2.941, 1.414], [3.834, 0.918, 6.527], [4.274, 3.728, 3.904], [1.322, 5.819, 1.409], [2.974, 2.827, 9.688], [1.149, 9.441, 8.552], [1.143, 0.976, 7.604], [3.611, 8.684, 4.147], [10.577, 3.899, 3.134], [9.449, 10.321, 8.561], [0.26, 3.469, 8.647], [0.866, 0.748, 10.386], [6.707, 10.357, 7.604], [7.183, 4.525, 3.334], [6.558, 7.232, 0.901], [1.816, 3.375, 5.928], [4.429, 5.431, 1.365], [10.87, 3.222, 0.428], [9.36, 7.036, 1.891], [4.245, 0.847, 3.516], [3.694, 10.627, 9.061], [1.626, 1.638, 3.48], [5.503, 7.289, 9.339], [3.395, 0.063, 0.961], [8.924, 6.58, 4.617], [6.048, 4.689, 9.913], [10.566, 5.204, 6.347], [4.766, 2.427, 1.286], [9.064, 0.28, 5.554], [3.433, 5.79, 9.923], [6.649, 1.77, 4.579], [0.539, 8.618, 10.92], [6.504, 10.073, 10.32], [1.55, 10.478, 5.319], [1.147, 7.669, 5.416], [7.326, 4.067, 6.115], [2.139, 5.858, 7.519], [5.776, 9.791, 1.929], [8.447, 5.036, 8.538], [7.099, 1.175, 1.928], [4.749, 3.785, 7.511], [6.772, 9.315, 4.901], [10.372, 9.188, 4.006], [5.773, 6.78, 3.808], [9.445, 7.976, 6.889], [6.373, 6.545, 6.697], [0.07, 6.365, 9.392], [1.607, 9.235, 2.443], [8.777, 9.831, 1.293], [8.807, 1.45, 10.587], [5.861, 1.755, 9.544], [8.309, 2.267, 8.004], [10.376, 2.529, 5.531], [4.039, 6.114, 5.788]]}}, "structure_relaxed_by_dft": {"cubic_cell_side_angstrom": 10.926, "positions_angstrom": {"Ga": [[1.353, 2.551, 10.418], [0.614, 2.548, 7.007], [0.122, 0.101, 8.787], [0.305, 4.152, 4.846], [0.484, 5.255, 7.989], [2.227, 6.16, 5.712], [8.785, 0.744, 1.315], [7.384, 8.855, 0.486], [1.768, 8.997, 4.255], [10.232, 7.694, 5.133], [0.422, 2.495, 2.217], [4.758, 6.812, 0.103], [3.16, 1.493, 2.148]], "In": [[10.785, 0.419, 4.442], [5.705, 4.992, 4.979], [9.282, 3.372, 9.805], [2.6, 10.156, 7.083], [8.379, 5.894, 6.554], [8.165, 9.582, 6.408], [6.681, 3.659, 8.155], [5.29, 9.221, 8.64], [6.131, 2.901, 2.814], [7.66, 0.53, 9.031], [10.182, 8.281, 9.009], [10.248, 5.2, 1.5], [3.809, 9.187, 2.184], [6.247, 10.862, 3.696], [2.207, 9.956, 10.47], [7.55, 6.123, 10.135], [4.338, 3.918, 10.763], [3.282, 2.101, 4.967], [4.132, 1.78, 8.287], [7.533, 6.536, 2.871], [10.527, 8.76, 1.884], [1.736, 6.81, 10.614], [5.507, 0.601, 0.471], [5.187, 7.974, 5.4], [2.852, 4.865, 2.581], [4.349, 5.92, 7.933], [8.249, 2.214, 5.767]], "O": [[4.018, 8.58, 7.088], [10.193, 1.036, 2.457], [8.601, 4.705, 0.351], [1.631, 5.344, 4.17], [8.378, 8.002, 9.981], [3.439, 8.183, 0.324], [2.191, 2.961, 1.4], [3.852, 0.886, 6.5], [4.26, 3.704, 3.88], [1.314, 5.812, 1.411], [2.971, 2.801, 9.663], [1.138, 9.405, 8.53], [1.183, 0.977, 7.612], [3.611, 8.688, 4.159], [10.529, 3.894, 3.131], [9.414, 10.303, 8.5], [0.268, 3.45, 8.649], [0.856, 0.732, 10.39], [6.666, 10.346, 7.567], [7.183, 4.519, 3.323], [6.545, 7.204, 0.911], [1.83, 3.367, 5.907], [4.429, 5.404, 1.372], [10.832, 3.229, 0.434], [9.342, 7.03, 1.899], [4.251, 0.809, 3.5], [3.684, 10.605, 9.048], [1.638, 1.64, 3.476], [5.5, 7.271, 9.326], [3.402, 0.062, 0.955], [8.88, 6.584, 4.61], [6.017, 4.688, 9.866], [10.533, 5.191, 6.334], [4.761, 2.422, 1.277], [9.001, 0.272, 5.492], [3.411, 5.769, 9.908], [6.616, 1.782, 4.574], [0.533, 8.6, 10.895], [6.496, 10.064, 10.282], [1.542, 10.483, 5.315], [1.149, 7.663, 5.425], [7.303, 4.067, 6.102], [2.134, 5.853, 7.521], [5.805, 9.755, 1.909], [8.438, 5.021, 8.521], [7.088, 1.184, 1.918], [4.719, 3.768, 7.48], [6.772, 9.277, 4.881], [10.373, 9.174, 3.995], [5.742, 6.766, 3.794], [9.431, 7.948, 6.891], [6.363, 6.556, 6.706], [0.044, 6.335, 9.397], [1.624, 9.216, 2.425], [8.769, 9.807, 1.296], [8.792, 1.448, 10.549], [5.854, 1.772, 9.508], [8.303, 2.263, 7.973], [10.355, 2.509, 5.525], [4.038, 6.09, 5.778]]}}, "run_times": ["melt and quench on the learned potential PET-MAD-S 1.6, 5 runs (100 atoms): 5,705 to 9,608 s each on 4 vCPUs (AMD EPYC, Intel Xeon).", "r²SCAN response to a field in our DFT code, 4 runs (100 atoms): 27 to 30 s each on one H100."]}